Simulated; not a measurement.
{"formula": "NbFe2B4", "space_group": "Immm", "property": "electric field gradients and quadrupole couplings", "method": {"name": "r²SCAN", "program": "dft", "known_error": "In our tests on 74 crystals, none a known magnet or with a U, 83 quadrupole couplings lay typically 10% from the measured ones, but small ones can be far off, and in four salts with nearly degenerate d orbitals Fe's Mössbauer splittings were mostly 1.6 to 3 times too large."}, "notes": ["The gradients are for atoms at rest. Vzz is the tensor's principal value of largest size. A coupling is the size of eQVzz/h, for the isotope's tabulated quadrupole moment Q (Stone, IAEA, INDC(NDS)-0833, 2021). A site's number counts its element's sites in the structure's order.", "The gradients are those of the magnetic state, whose order, uneven filling of the orbitals or slight distortion can give a site a gradient or an asymmetry that the structure's symmetry forbids. Where it makes a site's atoms differ, the largest is given. An NQR line leaves out the hyperfine field of that order, which would split it.", "The remaining notes are on the crystal's structure and ground state.", "r²SCAN puts the magnetic metals Cr, Fe and Co too low in energy beside many of their compounds, so one that has been made can seem unstable, most of all where that element is among its competing phases.", "r²SCAN can give a metal moments that are too large, or that the real one lacks, and can choose the wrong order."], "caution": "Some of these results are doubtful; see the notes after them.", "structure": {"cell": {"a": 2.999, "b": 3.187, "c": 12.718}, "sites": [["Nb", "2a", 0, 0, 0], ["Fe", "4j", 0.5, 0, 0.1855], ["B", "4i", 0, 0, 0.4265], ["B", "4j", 0.5, 0, 0.3514]], "relaxed_in": "r²SCAN", "starting_structure": "a calculated one, made by putting other elements into a structure from the Materials Project or the Crystallography Open Database and relaxing it with the learned potential PET-OMat"}, "values": {"sites": {"Nb": {"Vzz_1e21_V_per_m2": -4.92, "asymmetry": 0.75, "isotope": "93Nb", "quadrupole_coupling_size_MHz": 38.1, "highest_NQR_line_MHz": 6.04}, "Fe": {"Vzz_1e21_V_per_m2": -5.72, "asymmetry": 0.54}, "B1": {"Vzz_1e21_V_per_m2": 0.3, "asymmetry": 0.25, "Vzz_axis": "towards a neighbouring B", "isotope": "11B", "quadrupole_coupling_size_MHz": 0.293, "highest_NQR_line_MHz": 0.148}, "B2": {"Vzz_1e21_V_per_m2": 0.29, "asymmetry": 0.45, "Vzz_axis": "at 84° to its shortest bond (to B)", "isotope": "11B", "quadrupole_coupling_size_MHz": 0.284, "highest_NQR_line_MHz": 0.147}}}, "ground_state": {"method": "r²SCAN", "program": "dft", "energy_above_hull_meV_per_atom": 33, "magnetic_order": "antiferromagnetic"}, "notes_on_the_results": {"notes": ["By Löwdin's projections, B1's p orbital along the axis of Vzz holds 0.85 electrons, and the two across it 0.91 each on average; B2's p orbital along the axis of Vzz holds 0.92 electrons, and the two across it 0.90 each on average. These counts move charge from anions to cations, so they compare only between sites with like neighbours, and to about 0.03 electron. In our tests an imbalance of under 0.2 electron followed the gradient poorly.", "At Nb and Fe, a coarser mesh of k-points may change the gradient by up to a quarter, or by 0.04 × 10²¹ V/m² where it is small.", "The remaining notes are on the crystal's structure and ground state.", "In its magnetic order, a distortion shifts atoms by up to 0.01 Å, which is averaged out in the structure that is given."]}, "run_times": {"this_property": ["r²SCAN single point with electric field gradients, 2 runs (14 atoms, spin-polarised): 34 s (768 k-points) and 42 s (1,536 k-points) on 16 vCPUs (AMD EPYC).", "r²SCAN single point (14 atoms, 768 k-points, spin-polarised): 37 s on 16 vCPUs (AMD EPYC).", "Together these used 30 vCPU-minutes."]}}